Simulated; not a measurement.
{"material": "LaAlO₃/SrTiO₃ on LaAlO₃(001)", "family": "junctions of perovskite oxides", "design": {"substrate": "LaAlO3", "face": "001", "first": "LaAlO3", "second": "SrTiO3"}, "junction": "LaAlO₃/SrTiO₃ on LaAlO₃(001)", "structure": "perovskite", "substrate": "LaAlO₃", "face": "(001)", "method": {"program": "dft", "version": "0.2.0 for most permittivities and relaxations of superlattices", "settings": "PAW at 520 eV. Each layer is relaxed in r²SCAN as a strained bulk crystal. Its band edges are those of a dielectric-dependent hybrid, which is PBE0 with its share of exact exchange set once to the inverse of the layer's electronic permittivity in r²SCAN. r²SCAN adds the shifts from a finer k-mesh and from spin–orbit coupling. The potentials at the atoms of an r²SCAN superlattice line up the two layers, whose middles are held while the interfaces relax, and the barriers are the mean of its two interfaces'."}, "check_against_measurements": {"summary": "The barrier for holes was compared with five measured junctions (Schafranek et al., 2011; Treske et al., 2015; Baniecki et al., 2017; Kim et al., 2019; Hoffmann et al., 2026), which are too few for a verdict. Two of the five are photoemission values that their authors think 0.3 and 0.4 eV too small, and two more junctions were left out since laboratories disagree. Its mean error was 0.58 eV in a value, more than the measured values' mean size of 0.34 eV, and 0.43 eV in a change between two junctions, which beats predicting no change (0.73 eV) only through one of the five. Two barriers calculated as 1.1 eV were measured as 0.16 and 0.30 eV, and one calculated as −0.54 eV as 0.15 eV. HSE06, which hadn't been chosen beforehand, did better on the same five, with 0.37 eV in a value and 0.16 eV in a change. The barrier for electrons did worse than predicting no change, with a mean error of 1.2 eV on six junctions, whose values were derived from valence offsets and gaps, or from tunnelling fits that their authors call underestimates (Kim et al., 2017 and 2019; Cho et al., 2021). Alloys and the gaps are unchecked.", "properties": {"barrier for holes": {"bar": "missed, with too few cases, an error in a change of 0.43 eV, against a bar of 0.35 and 0.73 for predicting no change, and an error in a value of 0.58 eV, against a bar of 0.17", "least_change_taken_as_resolved": "0.75 eV"}}, "failed": {"barrier for electrons": "an error in a change of 0.83 eV, against a bar of 0.13 and 0.27 for predicting no change"}}, "warnings": "An alloy is one small ordered cell, the interfaces are undoped, and the atoms don't vibrate. Whether a layer could be grown, or would relax its strain, separate or take another structure, is untested. Each bulk layer keeps a centre of inversion, so a ferroelectric is calculated unpolarised. The superlattice's free planes can polarise. In five junctions with a titanate, barring their moves in the plane changed the r²SCAN line-up by up to 0.05 eV. Relaxed in the DFT code's r²SCAN, eleven alloys' lattice constants lay from 0.1% below to 0.8% above the interpolated ones, so an alloy's strains can be out by that much. Two B cations in equal amounts are in rock-salt order, whose gap may be far from a random alloy's. The layers share an AO plane at one interface and a BO₂ plane at the other, and the barriers are the mean of the two. Those planes leave no charge even where the cations' valences differ, so any electron gas is left out.", "definitions": "The barrier for electrons is the second layer's conduction edge less the first's, and that for holes is the first's valence edge less the second's. Of the four methods, the last is the result, and the only one that the check against measurements speaks of. The substrate only sets the lattice in the plane. Strain is positive under tension, against a lattice that in an alloy is interpolated linearly between calculated ones.", "barriers_from_the_first_layer_into_the_second_eV": {"r²SCAN": {"electrons": -1.934, "holes": 0.218}, "HSE06": {"electrons": -1.664, "holes": 0.167}, "dielectric-dependent hybrid": {"electrons": -1.85, "holes": -0.113}, "that hybrid with spin–orbit coupling": {"electrons": -1.863, "holes": -0.112}}, "calculated_alignment": "straddling (type I)", "layers": [{"material": "LaAlO₃", "is_an_ordered_model_of_an_alloy": false, "strains_along_the_cell_vectors_in_the_plane_percent": [0.0, 0.0], "principal_strains_in_the_plane_percent": [-0.0, -0.0], "strain_along_the_growth_percent": -0.12, "mean_bonds_A": {"Al–O": 1.902}, "mean_B_O_B_angles_degrees": {"in the plane": 171.7, "across the plane": 168.6}, "electronic_permittivity_r2scan": 4.4, "share_of_exact_exchange": 0.227, "orbitals_of_the_edges_r2scan": {"valence": {"O 2p": 0.941, "La 5d": 0.051}, "conduction": {"O 2s": 0.064, "O 2p": 0.017, "La 5d": 0.891, "La 4f": 0.027}}, "gap_eV": {"r²SCAN": 4.238, "HSE06": 5.136, "dielectric-dependent hybrid": 5.679, "that hybrid with spin–orbit coupling": 5.68}, "structure_before_relaxing_A": {"symbols": ["O", "O", "O", "O", "O", "O", "O", "O", "O", "O", "O", "O", "Al", "Al", "Al", "Al", "La", "La", "La", "La"], "cell": [[5.363, 0.0, 0.0], [0.0, 5.363, 0.0], [0.0, 0.0, 7.584]], "positions": [[1.206675, 1.474825, -0.189611], [3.888175, 1.206675, 0.189611], [1.474825, 4.156325, -0.189611], [4.156325, 3.888175, 0.189611], [0.268135, 0.0, 1.896], [2.413365, 2.6815, 1.896], [1.206675, 1.474825, 3.981611], [3.888175, 1.206675, 3.602389], [1.474825, 4.156325, 3.981611], [4.156325, 3.888175, 3.602389], [-0.268135, 0.0, 5.688], [2.949635, 2.6815, 5.688], [0.0, 0.0, 0.0], [2.6815, 2.6815, 0.0], [0.0, 0.0, 3.792], [2.6815, 2.6815, 3.792], [2.6815, 0.0, 1.896], [0.0, 2.6815, 1.896], [2.6815, 0.0, 5.688], [0.0, 2.6815, 5.688]]}, "structure_after_relaxing_A": {"symbols": ["O", "O", "O", "O", "O", "O", "O", "O", "O", "O", "O", "O", "Al", "Al", "Al", "Al", "La", "La", "La", "La"], "cell": [[5.363, 0.0, 0.0], [0.0, 5.363, 0.0], [0.0, 0.0, 7.57505]], "positions": [[1.338779, 1.342792, 7.438268], [4.020279, 1.338708, 0.136782], [1.342721, 4.024292, 7.438268], [4.024221, 4.020208, 0.136782], [0.189403, 0.000193, 1.893763], [2.492097, 2.681693, 1.893763], [1.338779, 1.342792, 3.924307], [4.020279, 1.338708, 3.650743], [1.342721, 4.024292, 3.924307], [4.024221, 4.020208, 3.650743], [5.173597, -0.000193, 5.681288], [2.870903, 2.681307, 5.681288], [0.0, -0.0, 0.0], [2.6815, 2.6815, 0.0], [0.0, -0.0, 3.787525], [2.6815, 2.6815, 3.787525], [2.685952, -0.001027, 1.893763], [-0.004452, 2.680473, 1.893763], [2.677048, 0.001027, 5.681288], [0.004452, 2.682527, 5.681288]]}}, {"material": "SrTiO₃", "is_an_ordered_model_of_an_alloy": false, "strains_along_the_cell_vectors_in_the_plane_percent": [-2.91, -2.91], "principal_strains_in_the_plane_percent": [-2.91, -2.91], "strain_along_the_growth_percent": 2.43, "mean_bonds_A": {"Ti–O": 1.944}, "mean_B_O_B_angles_degrees": {"in the plane": 163.8, "across the plane": 180.0}, "electronic_permittivity_r2scan": 5.63, "share_of_exact_exchange": 0.178, "orbitals_of_the_edges_r2scan": {"valence": {"O 2p": 0.985, "Ti 3d": 0.007}, "conduction": {"O 2p": 0.022, "Ti 3d": 0.978}}, "gap_eV": {"r²SCAN": 2.522, "HSE06": 3.639, "dielectric-dependent hybrid": 3.715, "that hybrid with spin–orbit coupling": 3.705}, "structure_before_relaxing_A": {"symbols": ["O", "O", "O", "O", "O", "O", "O", "O", "O", "O", "O", "O", "Ti", "Ti", "Ti", "Ti", "Sr", "Sr", "Sr", "Sr"], "cell": [[5.363, 0.0, 0.0], [0.0, 5.363, 0.0], [0.0, 0.0, 7.951879]], "positions": [[1.206675, 1.474825, -0.1988], [3.888175, 1.206675, 0.1988], [1.474825, 4.156325, -0.1988], [4.156325, 3.888175, 0.1988], [0.268146, 0.0, 1.98797], [2.413354, 2.6815, 1.98797], [1.474825, 1.206675, 4.174739], [4.156325, 1.474825, 3.77714], [1.206675, 3.888175, 4.174739], [3.888175, 4.156325, 3.77714], [-0.268146, 0.0, 5.963909], [2.949646, 2.6815, 5.963909], [0.0, 0.0, 0.0], [2.6815, 2.6815, 0.0], [0.0, 0.0, 3.975939], [2.6815, 2.6815, 3.975939], [2.6815, 0.0, 1.98797], [0.0, 2.6815, 1.98797], [2.6815, 0.0, 5.963909], [0.0, 2.6815, 5.963909]]}, "structure_after_relaxing_A": {"symbols": ["O", "O", "O", "O", "O", "O", "O", "O", "O", "O", "O", "O", "Ti", "Ti", "Ti", "Ti", "Sr", "Sr", "Sr", "Sr"], "cell": [[5.363, 0.0, 0.0], [0.0, 5.363, 0.0], [0.0, -0.000136, 8.001976]], "positions": [[1.149656, 1.531705, 8.001761], [3.831156, 1.149659, 0.000215], [1.531844, 4.213205, 8.001761], [4.213344, 3.831159, 0.000215], [0.000274, -3.4e-05, 2.000494], [2.681226, 2.681466, 2.000494], [1.531844, 1.149591, 4.001203], [4.213344, 1.531773, 4.000773], [1.149656, 3.831091, 4.001203], [3.831156, 4.213273, 4.000773], [5.362726, -0.000102, 6.001482], [2.681774, 2.681398, 6.001482], [0.0, -0.0, -0.0], [2.6815, 2.6815, 0.0], [0.0, -6.8e-05, 4.000988], [2.6815, 2.681432, 4.000988], [2.68153, -3.4e-05, 2.000494], [-3e-05, 2.681466, 2.000494], [2.68147, -0.000102, 6.001482], [3e-05, 2.681398, 6.001482]]}}], "superlattice": {"thicknesses_A": {"LaAlO₃": 20.8, "SrTiO₃": 26.0}, "atoms_held": [1, 3, 6, 8, 11, 14, 17, 20, 23, 26, 29, 31, 34, 36, 39, 42, 45, 48, 51, 53, 56, 59, 63, 66, 70, 73, 76, 79, 82, 85, 89, 92, 95, 98, 102, 105, 108, 111, 115, 118], "structure_before_relaxing_A": {"symbols": ["O", "O", "O", "O", "O", "O", "O", "O", "O", "O", "O", "O", "O", "O", "O", "O", "O", "O", "O", "O", "O", "O", "O", "O", "O", "O", "O", "O", "O", "O", "O", "O", "O", "Al", "Al", "Al", "Al", "Al", "Al", "Al", "Al", "Al", "Al", "Al", "La", "La", "La", "La", "La", "La", "La", "La", "La", "La", "La", "O", "O", "O", "O", "O", "O", "O", "O", "O", "O", "O", "O", "O", "O", "O", "O", "O", "O", "O", "O", "O", "O", "O", "O", "O", "O", "O", "O", "O", "O", "O", "O", "O", "O", "O", "O", "O", "O", "O", "Ti", "Ti", "Ti", "Ti", "Ti", "Ti", "Ti", "Ti", "Ti", "Ti", "Ti", "Ti", "Ti", "Sr", "Sr", "Sr", "Sr", "Sr", "Sr", "Sr", "Sr", "Sr", "Sr", "Sr", "Sr", "Sr"], "cell": [[5.363, 0.0, 0.0], [0.0, 5.363, 0.0], [0.0, -0.000442, 46.83781]], "positions": [[1.338779, 1.34235, 46.701027], [1.338779, 1.342792, 7.438268], [1.338779, 1.342792, 15.013318], [4.020279, 1.338708, 7.711832], [4.020279, 1.338708, 15.286882], [1.342721, 4.02385, 46.701027], [1.342721, 4.024292, 7.438268], [1.342721, 4.024292, 15.013318], [4.024221, 4.020208, 7.711832], [4.024221, 4.020208, 15.286882], [0.189403, 0.000193, 1.893763], [0.189403, 0.000193, 9.468813], [0.189403, 0.000193, 17.043863], [2.492097, 2.681693, 1.893763], [2.492097, 2.681693, 9.468813], [2.492097, 2.681693, 17.043863], [1.338779, 1.342792, 3.924307], [1.338779, 1.342792, 11.499357], [1.338779, 1.342792, 19.074407], [4.020279, 1.338708, 3.650743], [4.020279, 1.338708, 11.225793], [4.020279, 1.338708, 18.800843], [1.342721, 4.024292, 3.924307], [1.342721, 4.024292, 11.499357], [1.342721, 4.024292, 19.074407], [4.024221, 4.020208, 3.650743], [4.024221, 4.020208, 11.225793], [4.024221, 4.020208, 18.800843], [5.173597, 5.362807, 5.681288], [5.173597, 5.362807, 13.256338], [2.870903, 2.681307, 5.681288], [2.870903, 2.681307, 13.256338], [2.870903, 2.681307, 20.831388], [0.0, 0.0, -0.0], [0.0, 0.0, 7.57505], [0.0, 0.0, 15.1501], [2.6815, 2.6815, 7.57505], [2.6815, 2.6815, 15.1501], [0.0, 0.0, 3.787525], [0.0, 0.0, 11.362575], [0.0, 0.0, 18.937625], [2.6815, 2.6815, 3.787525], [2.6815, 2.6815, 11.362575], [2.6815, 2.6815, 18.937625], [2.685952, 5.361973, 1.893763], [2.685952, 5.361973, 9.468813], [2.685952, 5.361973, 17.043863], [5.358548, 2.680473, 1.893763], [5.358548, 2.680473, 9.468813], [5.358548, 2.680473, 17.043863], [2.677048, 0.001027, 5.681288], [2.677048, 0.001027, 13.256338], [0.004452, 2.682527, 5.681288], [0.004452, 2.682527, 13.256338], [0.004452, 2.682527, 20.831388], [1.149656, 1.531807, 22.831666], [1.149656, 1.531671, 30.833643], [1.149656, 1.531535, 38.835619], [3.831156, 1.149625, 22.832097], [3.831156, 1.149489, 30.834073], [3.831156, 1.149353, 38.836049], [3.831156, 1.149659, 0.000215], [1.531844, 4.213307, 22.831666], [1.531844, 4.213171, 30.833643], [1.531844, 4.213035, 38.835619], [4.213344, 3.831125, 22.832097], [4.213344, 3.830989, 30.834073], [4.213344, 3.830853, 38.836049], [4.213344, 3.831159, 0.000215], [0.000274, -6.8e-05, 24.832376], [0.000274, -0.000204, 32.834352], [0.000274, -0.00034, 40.836328], [2.681226, 2.681432, 24.832376], [2.681226, 2.681296, 32.834352], [2.681226, 2.68116, 40.836328], [1.531844, 1.149557, 26.833084], [1.531844, 1.149421, 34.835061], [1.531844, 1.149285, 42.837036], [4.213344, 1.531739, 26.832655], [4.213344, 1.531603, 34.83463], [4.213344, 1.531467, 42.836606], [1.149656, 3.831057, 26.833084], [1.149656, 3.830921, 34.835061], [1.149656, 3.830785, 42.837036], [3.831156, 4.213239, 26.832655], [3.831156, 4.213103, 34.83463], [3.831156, 4.212967, 42.836606], [5.362726, 0.0, 20.831388], [5.362726, -0.000136, 28.833364], [5.362726, -0.000272, 36.83534], [5.362726, -0.000408, 44.837316], [2.681774, 2.681364, 28.833364], [2.681774, 2.681228, 36.83534], [2.681774, 2.681092, 44.837316], [0.0, -3.4e-05, 22.831882], [0.0, -0.00017, 30.833858], [0.0, -0.000306, 38.835834], [2.6815, 2.681466, 22.831882], [2.6815, 2.68133, 30.833858], [2.6815, 2.681194, 38.835834], [2.6815, 2.6815, 0.0], [0.0, -0.000102, 26.83287], [0.0, -0.000238, 34.834846], [0.0, -0.000374, 42.836822], [2.6815, 2.681398, 26.83287], [2.6815, 2.681262, 34.834846], [2.6815, 2.681126, 42.836822], [2.68153, -6.8e-05, 24.832376], [2.68153, -0.000204, 32.834352], [2.68153, -0.00034, 40.836328], [5.36297, 2.681432, 24.832376], [5.36297, 2.681296, 32.834352], [5.36297, 2.68116, 40.836328], [2.68147, 0.0, 20.831388], [2.68147, -0.000136, 28.833364], [2.68147, -0.000272, 36.83534], [2.68147, -0.000408, 44.837316], [3e-05, 2.681364, 28.833364], [3e-05, 2.681228, 36.83534], [3e-05, 2.681092, 44.837316]]}, "structure_after_relaxing_A": {"symbols": ["O", "O", "O", "O", "O", "O", "O", "O", "O", "O", "O", "O", "O", "O", "O", "O", "O", "O", "O", "O", "O", "O", "O", "O", "O", "O", "O", "O", "O", "O", "O", "O", "O", "Al", "Al", "Al", "Al", "Al", "Al", "Al", "Al", "Al", "Al", "Al", "La", "La", "La", "La", "La", "La", "La", "La", "La", "La", "La", "O", "O", "O", "O", "O", "O", "O", "O", "O", "O", "O", "O", "O", "O", "O", "O", "O", "O", "O", "O", "O", "O", "O", "O", "O", "O", "O", "O", "O", "O", "O", "O", "O", "O", "O", "O", "O", "O", "O", "Ti", "Ti", "Ti", "Ti", "Ti", "Ti", "Ti", "Ti", "Ti", "Ti", "Ti", "Ti", "Ti", "Sr", "Sr", "Sr", "Sr", "Sr", "Sr", "Sr", "Sr", "Sr", "Sr", "Sr", "Sr", "Sr"], "cell": [[5.363, 0.0, 0.0], [0.0, 5.363, 0.0], [0.0, -0.000442, 46.83781]], "positions": [[1.21019, 1.441658, 46.77559], [1.338779, 1.342792, 7.438268], [1.307222, 1.372255, 15.027445], [4.020279, 1.338708, 7.711832], [3.985574, 1.304445, 15.268511], [1.441723, 4.161986, 46.777203], [1.342721, 4.024292, 7.438268], [1.37154, 4.053402, 15.027454], [4.024221, 4.020208, 7.711832], [4.052613, 3.99003, 15.264471], [0.132686, 0.001577, 1.890636], [0.189403, 0.000193, 9.468813], [0.141782, -0.003147, 17.037797], [2.553522, 2.680433, 1.91246], [2.492097, 2.681693, 9.468813], [2.540509, 2.683478, 17.037635], [1.417755, 1.264925, 3.899488], [1.338779, 1.342792, 11.499357], [1.362092, 1.314435, 18.99925], [4.099551, 1.419425, 3.679771], [4.020279, 1.338708, 11.225793], [4.073729, 1.394893, 18.861569], [1.265589, 3.945548, 3.898152], [1.342721, 4.024292, 11.499357], [1.274247, 3.958645, 19.012532], [3.944346, 4.099289, 3.678147], [4.024221, 4.020208, 11.225793], [3.987661, 4.051999, 18.849413], [5.188844, 5.365379, 5.681669], [5.173597, 5.362807, 13.256338], [2.855649, 2.684621, 5.685689], [2.870903, 2.681307, 13.256338], [2.763751, 2.678982, 20.872355], [0.007442, 0.005603, -0.051431], [0.0, -0.0, 7.57505], [-0.008948, -0.001428, 15.148513], [2.6815, 2.6815, 7.57505], [2.688888, 2.680968, 15.148569], [-0.007623, 0.00031, 3.785446], [0.0, -0.0, 11.362575], [0.008559, -0.001304, 18.926394], [2.690291, 2.68197, 3.805107], [2.6815, 2.6815, 11.362575], [2.666261, 2.679906, 18.926283], [2.678089, 5.367783, 1.889741], [2.685952, 5.361973, 9.468813], [2.68274, 5.362286, 17.05597], [5.362854, 2.68491, 1.889696], [5.358548, 2.680473, 9.468813], [5.363506, 2.680405, 17.037067], [2.678169, -0.010659, 5.685413], [2.677048, 0.001027, 13.256338], [0.005073, 2.670667, 5.685388], [0.004452, 2.682527, 13.256338], [-0.007263, 2.681188, 20.742267], [1.094002, 1.582274, 22.761583], [1.149656, 1.531671, 30.833643], [1.150696, 1.540286, 38.831275], [3.792594, 1.106141, 22.874745], [3.831156, 1.149489, 30.834073], [3.827027, 1.155949, 38.838765], [3.93589, 1.217823, 0.070143], [1.561051, 4.237034, 22.810511], [1.531844, 4.213171, 30.833643], [1.536875, 4.21502, 38.831048], [4.273782, 3.765385, 22.834639], [4.213344, 3.830989, 30.834073], [4.209788, 3.830447, 38.838672], [4.155114, 3.936076, 0.070225], [0.022652, -0.001831, 24.832963], [0.000274, -0.000204, 32.834352], [0.011974, 0.003368, 40.819751], [2.659192, 2.67767, 24.832557], [2.681226, 2.681296, 32.834352], [2.666643, 2.685095, 40.843836], [1.528485, 1.14803, 26.842366], [1.531844, 1.149421, 34.835061], [1.528956, 1.160085, 42.858759], [4.207431, 1.52104, 26.829618], [4.213344, 1.531603, 34.83463], [4.214236, 1.541563, 42.817539], [1.153104, 3.829566, 26.844538], [1.149656, 3.830921, 34.835061], [1.152154, 3.839791, 42.858671], [3.836992, 4.202235, 26.826168], [3.831156, 4.213103, 34.83463], [3.826994, 4.22199, 42.816958], [5.292901, -0.005633, 20.873237], [5.358859, -0.002208, 28.833314], [5.362726, -0.000272, 36.83534], [5.312605, 0.00262, 44.836945], [2.685461, 2.679402, 28.83351], [2.681774, 2.681228, 36.83534], [2.734953, 2.685532, 44.827972], [-0.010255, -0.003311, 22.822119], [0.0, -0.00017, 30.833858], [0.000787, 0.002909, 38.872233], [2.687064, 2.679672, 22.823513], [2.6815, 2.68133, 30.833858], [2.679899, 2.684356, 38.801794], [2.66562, 2.688306, -0.109252], [0.001688, -0.005401, 26.835765], [0.0, -0.000238, 34.834846], [-0.006227, 0.007027, 42.910635], [2.679738, 2.675771, 26.836405], [2.6815, 2.681262, 34.834846], [2.684493, 2.688699, 42.773194], [2.678694, -0.010886, 24.855285], [2.68153, -0.000204, 32.834352], [2.679125, 0.008485, 40.834125], [5.365092, 2.671093, 24.847366], [5.36297, 2.681296, 32.834352], [5.363626, 2.689818, 40.834323], [2.674961, 0.000892, 20.778731], [2.682862, -0.004107, 28.837132], [2.68147, -0.000272, 36.83534], [2.67796, 0.009889, 44.837724], [-0.001078, 2.677496, 28.837194], [3e-05, 2.681228, 36.83534], [0.000616, 2.691593, 44.838254]]}}, "run_times": ["r²SCAN relaxation of a strained layer in the DFT code, 4 runs (20 atoms): 16 to 56 s each on 16 vCPUs (AMD EPYC, Intel Xeon).", "r²SCAN bands and permittivity of a strained layer in the DFT code, 2 runs (20 atoms): 68 to 193 s each on 16 vCPUs (AMD EPYC, Intel Xeon).", "r²SCAN, HSE06, dielectric-dependent hybrid and spin–orbit levels of a strained layer in the DFT code, 2 runs (20 atoms): 86 to 105 s each on 16 vCPUs (AMD EPYC, Intel Xeon).", "r²SCAN relaxation of the superlattice (120 atoms): 357 s on 16 vCPUs (Intel Xeon)."]}